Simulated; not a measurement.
{"formula": "KGdP2O7·2H2O", "space_group": "P2_1/c", "property": "effective masses", "method": {"name": "r²SCAN without spin–orbit coupling or phonons, as the bare bands' conductivity masses, averaged over each edge's carriers at 300 K", "program": "The DFT code and BoltzTraP2 26.3.1"}, "notes": ["A carrier's mass is the harmonic mean over directions.", "The distance to the next band is the least at one k-point, among the states within 0.1 eV of the edge.", "A density-of-states mass is that of one band with both spins which would hold as many carriers.", "Spin–orbit coupling on its heavy atoms can change the masses markedly.", "The moments are held in their order, which a real crystal may have lost at 300 K. Another order, even of nearly the same energy, can halve or double a heavy mass.", "Values are capped at 50 mₑ. A heavier mass is only rough, and the interpolation's noise can make it far too light.", "Coordinates of k are in the reciprocal axes of the conventional cell.", "The remaining notes are on the crystal's structure and ground state.", "The gap in r²SCAN is typically 20 to 30% too narrow, by our tests.", "r²SCAN can choose the wrong magnetic order, or give one to a crystal that really has none."], "caution": "Some of these results are doubtful; see the notes after them.", "structure": {"cell": {"a": 7.76, "b": 10.511, "c": 10.23, "beta": 93}, "sites": [["K", "4e", 0.2485, 0.2213, 0.3485], ["Gd", "4e", 0.2482, 0.6187, 0.1685], ["H", "4e", 0.0366, 0.1918, 0.0422], ["H", "4e", 0.0778, 0.0776, 0.1321], ["H", "4e", 0.2089, 0.4923, 0.456], ["H", "4e", 0.3436, 0.605, 0.4576], ["P", "4e", 0.1082, 0.6044, 0.8331], ["P", "4e", 0.4686, 0.654, 0.8765], ["O", "4e", -0.011, 0.5142, 0.2121], ["O", "4e", 0.0854, 0.7121, 0.735], ["O", "4e", 0.075, 0.646, 0.9719], ["O", "4e", 0.1223, 0.1251, 0.0589], ["O", "4e", 0.2741, 0.5495, 0.4009], ["O", "4e", 0.3091, 0.5587, 0.8339], ["O", "4e", 0.3691, 0.076, 0.635], ["O", "4e", 0.4394, 0.6955, 0.016], ["O", "4e", 0.4586, 0.7354, 0.2816]], "relaxed_in": "r²SCAN", "starting_structure": "a calculated one from the Materials Project"}, "values": {"electron_mass_mₑ": "over 50", "electron_masses_by_direction_mₑ": {"at 8° from [10−1]": "over 50", "along b": "over 50", "at 8° from [101]": "over 50"}, "electron_density_of_states_mass_mₑ": 39, "effective_density_of_conduction_states_at_300_K_per_cm3": 6.1e+21, "conduction_bottom_at": "zone-boundary point k = (0.5, 0, 0)", "distance_to_the_next_conduction_band_of_its_spin_eV": 0.0, "distance_to_the_conduction_bottom_of_the_other_spin_eV": 0.61, "hole_mass_mₑ": 32, "hole_masses_by_direction_mₑ": {"along c": 21, "along b": 30, "normal to the bc plane": "over 50"}, "hole_density_of_states_mass_mₑ": 11, "effective_density_of_valence_states_at_300_K_per_cm3": 9.3e+20, "valence_top_at": "zone-boundary point k = (0.5, 0, 0)", "distance_to_the_next_valence_band_of_its_spin_eV": 0.0, "distance_to_the_valence_top_of_the_other_spin_eV": 0.04}, "ground_state": {"method": "r²SCAN", "program": "dft", "energy_above_hull_meV_per_atom": 21, "magnetic_order": "ferromagnetic", "kind_of_order_is_decided_in_this_method": false}, "notes_on_the_results": {"notes": ["Electrons, whose edge lies at the zone-boundary point k = (0.5, 0, 0): 2500 mₑ at 8° from [10−1], 2900 along b and 3100 at 8° from [101], with a harmonic mean of 2800. Their density-of-states mass, that of one band with both spins which would hold as many carriers as all their valleys do, is 39.1 mₑ. At the edge's own wavevector, the next band of its spin lies 0.01 eV higher. Among the states within 0.1 eV of the edge, that vertical distance falls to zero. The other spin's edge lies about 0.61 eV higher.", "Holes, whose edge lies at the zone-boundary point k = (0.5, 0, 0): 20.9 mₑ along c, 29.6 along b and 76 normal to the bc plane, with a harmonic mean of 31.6. Their density-of-states mass, that of one band with both spins which would hold as many carriers as all their valleys do, is 11.1 mₑ. At the edge's own wavevector, the next band of its spin lies 0.05 eV lower. Among the states within 0.1 eV of the edge, that vertical distance falls to zero. The other spin's edge lies about 0.04 eV lower.", "HSE06 puts the conduction bottom at Γ, so the electrons' masses may differ from these.", "HSE06 puts the valence top at Γ, so the holes' masses may differ from these.", "The conduction bottom is probably gadolinium's empty 4f level, as it chiefly was in 161 of the 162 similar crystals with such heavy electrons whose edges we analysed. The electrons' masses then depend strongly on where that level falls, and in one repeat a second code's was nearly three times as heavy.", "The remaining notes are on the crystal's structure and ground state.", "Learned potentials relaxed some other structures of this formula and put them higher, and DFT didn't calculate them, so one may still be lower.", "The magnetic order is undecided, since the lowest states are too close to rank with confidence."], "on_the_method": {"known_error": "We have no test on magnets or on bands as narrow as its electrons' and holes', whose masses depend strongly on the functional, and whose real carriers often hop as small polarons."}}, "run_times": {"this_property": ["r²SCAN single point with band energies, 7 runs (68 atoms, 54 k-points, spin-polarised): from 62 s (bands at 1 k-point) to 8.5 min (bands at 160 k-points) on 16 vCPUs (Intel Xeon), summing to 36 min.", "BoltzTraP2, band interpolation and Boltzmann transport (68 atoms, 44 bands, 93 irreducible k-points): 7 s on 4 vCPUs (AMD EPYC).", "Together these used 9.6 vCPU-hours."]}}